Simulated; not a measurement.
{"material": "amorphous Ge₃₄Se₅₁Te₁₅", "family": "infrared chalcogenide glasses", "design": {"base": "Se", "second": "Te", "second_percent": 15, "third": "Ge", "third_percent": 34, "fourth": null, "fourth_percent": 0}, "nominal_atomic_percent": {"Ge": 34.0, "Se": 51.0, "Te": 15.0}, "method": "One cell of this glass, which learned potentials quenched from the melt and DFT then relaxed. One cell's values scatter about the glass's. The melts were cooled under a load, which was chosen to bring six trial glasses near their measured densities. So fast a quench leaves more disorder than a real glass has, and the composition may really crystallise or unmix. VASP then calculated the cells in r²SCAN+rVV10 at one k-point, without spin. A cell counts as relaxed if no force is over 0.15 eV/Å. A learned potential proposes how the ions follow a strain or a field, and directions in which it slides are pinned. That can leave one cell's modulus a fifth too high. The moduli are Voigt's averages, an upper bound. Neighbours are counted within 0.4 Å of the sum of their covalent radii but not across four-membered rings, and their means are over the atoms. The mean bond length averages each kind of bond's median. The formation energy is from the elements' crystals and molecules, whose runs had their own cutoff and k-meshes, with no correction. The electrons' responses are plain r²SCAN's. The spectrum is of independent electrons on a finer mesh, with the empty bands raised by HSE06's shift. Tauc's line is fitted where α is 100,000 to 400,000 per cm. The index is at 1550 nm, from that spectrum alone. The index leaves out the defects' absorption, below the Tauc gap or under 0.25 eV in r²SCAN. A nearly gapless cell's index can be a fifth from the others'.", "check_against_measurements": {"summary": "Against measurements on chalcogenide films and glasses, this method's mean error, and its root-mean-square error in a change, were: density 3% low and 4% (32 cases, and 1 with no value); Young's modulus 14% low and 20% (32 cases); index 7% high and 11% (18 cases); dielectric constant κ 4% high and 24% (8 cases, and 2 with no value); Tauc gap 22% low and 29% (27 cases). Over amorphous materials of all sorts, they were 1% high and 2% for 50 bond lengths, and 1% high and 13% for 53 coordination numbers. Between like materials the Tauc gap did no better than predicting no change. There were too few cases to judge dielectric constant κ. No formation energy or thermal conductivity was compared.", "properties": {"density": {"bar": "met", "least_change_taken_as_resolved": "10%"}, "Young's modulus": {"bar": "missed, with an error in a change of 20%, against a bar of 13% and 44% for predicting no change", "least_change_taken_as_resolved": "22%"}, "refractive index": {"bar": "missed, with an error in a change of 11%, against a bar of 3.5% and 22% for predicting no change", "least_change_taken_as_resolved": "13%"}, "mean bond length": {"bar": "missed, with an error in a change of 2.7% among films, against a bar of 2% and 22% for predicting no change", "least_change_taken_as_resolved": "4%"}, "mean coordination number": {"bar": "missed, with an error in a change of 13% (15% among films), against a bar of 10% and 69% for predicting no change", "least_change_taken_as_resolved": "17%"}}, "failed": {"Tauc gap, between like materials": "an error in a change of 29%, against a bar of 9% and 24% for predicting no change"}}, "atoms_in_the_cell": {"Ge": 34, "Se": 51, "Te": 15}, "density_g_per_cm3": 4.592, "youngs_modulus_gpa": 21.173, "mean_coordination": 2.68, "mean_bond_length_angstrom": 2.449, "formation_energy_ev_per_atom": -0.133, "static_dielectric_constant": 16.033, "refractive_index": 3.002, "tauc_gap_ev": 0.856, "bulk_modulus_gpa": 16.233, "shear_modulus_gpa": 8.254, "electronic_dielectric_constant": 8.358, "hse06_gap_between_levels_at_gamma_ev": 1.067, "failures": [], "structure_from_the_learned_potential": {"cubic_cell_side_angstrom": 14.438, "positions_angstrom": {"Ge": [[6.727, 9.14, 11.86], [13.876, 3.846, 13.702], [4.755, 10.708, 3.669], [3.127, 11.186, 0.573], [8.744, 11.182, 9.657], [7.011, 11.762, 6.612], [1.207, 6.72, 0.735], [2.73, 13.917, 2.546], [3.08, 6.283, 6.843], [1.751, 2.601, 3.124], [3.411, 11.951, 7.772], [6.571, 1.223, 7.243], [8.891, 8.489, 5.308], [11.102, 4.254, 10.728], [8.385, 2.204, 12.793], [10.558, 3.4, 0.922], [12.139, 1.363, 6.977], [11.525, 5.99, 7.229], [0.344, 4.186, 5.954], [13.993, 8.258, 6.214], [10.963, 9.549, 3.137], [7.792, 12.748, 12.683], [3.949, 7.648, 1.812], [14.165, 13.092, 7.464], [8.696, 5.866, 12.801], [10.543, 11.743, 0.424], [1.622, 12.321, 10.609], [13.35, 12.225, 13.054], [10.453, 12.911, 7.043], [2.261, 5.529, 9.037], [5.328, 4.023, 8.291], [2.131, 0.814, 13.798], [13.259, 9.253, 0.421], [3.231, 8.977, 10.436]], "Se": [[14.349, 11.374, 0.581], [3.401, 6.034, 0.152], [0.817, 0.508, 1.49], [12.457, 2.172, 0.087], [8.07, 8.938, 9.939], [8.243, 12.153, 0.502], [7.034, 4.16, 12.652], [8.846, 1.788, 0.646], [5.072, 9.68, 1.158], [10.335, 0.339, 8.399], [12.494, 13.055, 5.755], [13.161, 5.04, 11.72], [1.499, 11.983, 6.304], [3.188, 13.613, 9.444], [0.121, 7.918, 13.419], [9.73, 12.353, 11.431], [11.55, 13.576, 13.788], [10.302, 2.097, 11.376], [14.276, 0.78, 8.328], [4.856, 12.668, 6.03], [11.338, 11.832, 2.623], [4.315, 2.289, 7.052], [14.165, 4.984, 1.35], [11.2, 3.798, 8.308], [10.716, 3.927, 3.233], [1.405, 7.474, 10.191], [13.115, 5.918, 5.333], [6.959, 9.391, 6.439], [11.085, 9.593, 13.855], [1.752, 8.089, 2.613], [7.759, 7.909, 13.677], [4.846, 7.748, 11.637], [7.478, 3.178, 8.565], [3.181, 0.857, 4.335], [2.404, 10.6, 12.01], [5.91, 11.369, 12.183], [7.094, 12.611, 8.81], [6.833, 0.475, 12.188], [5.439, 6.114, 7.062], [5.445, 6.763, 3.44], [14.158, 2.393, 4.593], [12.846, 8.235, 2.497], [11.079, 9.446, 5.487], [10.391, 5.599, 0.017], [9.684, 6.167, 10.674], [10.555, 10.834, 8.208], [2.402, 11.578, 3.022], [2.048, 8.326, 6.343], [4.326, 9.893, 8.549], [2.416, 4.828, 5.047], [1.535, 3.018, 12.939]], "Te": [[14.272, 10.994, 9.149], [0.265, 14.144, 11.929], [7.165, 2.828, 4.999], [4.637, 13.675, 0.733], [12.634, 10.339, 11.37], [8.61, 8.566, 2.72], [0.247, 4.014, 8.572], [8.765, 12.791, 5.03], [4.004, 4.322, 10.488], [9.638, 1.823, 4.214], [5.428, 2.838, 2.802], [12.821, 7.62, 8.699], [6.627, 5.124, 1.87], [6.112, 12.936, 2.987], [9.048, 6.141, 6.433]]}}, "structure_relaxed_by_dft": {"cubic_cell_side_angstrom": 14.489, "positions_angstrom": {"Ge": [[6.792, 9.167, 11.903], [13.819, 4.094, 13.705], [4.828, 10.583, 3.58], [2.816, 10.681, 0.663], [8.742, 11.29, 9.659], [6.983, 11.838, 6.539], [1.22, 6.749, 0.822], [2.74, 13.783, 2.25], [3.127, 6.282, 6.911], [1.774, 2.519, 3.01], [3.491, 12.035, 7.778], [6.577, 1.133, 7.135], [8.981, 8.607, 5.394], [11.038, 4.322, 10.766], [8.407, 2.207, 12.849], [10.605, 3.37, 0.882], [12.224, 1.335, 7.01], [11.625, 6.05, 7.274], [0.427, 4.126, 6.011], [14.13, 8.257, 6.196], [11.031, 9.692, 3.191], [7.801, 12.817, 12.776], [4.021, 7.575, 1.925], [14.238, 13.207, 7.516], [8.669, 5.877, 12.887], [10.572, 11.859, 0.453], [1.686, 12.39, 10.697], [13.398, 12.372, 13.143], [10.372, 12.998, 6.977], [2.33, 5.532, 9.114], [5.344, 3.895, 8.272], [2.148, 1.082, 13.86], [13.333, 9.366, 0.463], [3.282, 9.008, 10.52]], "Se": [[14.366, 11.534, 0.648], [3.406, 5.926, 0.305], [0.77, 0.56, 1.46], [12.496, 2.284, 14.388], [8.114, 9.027, 9.968], [8.249, 12.235, 0.569], [7.012, 4.146, 12.811], [8.937, 1.712, 0.625], [5.106, 9.566, 1.136], [10.376, 0.386, 8.396], [12.56, 13.267, 5.819], [12.94, 5.361, 11.831], [1.481, 12.017, 6.399], [3.203, 13.698, 9.488], [0.215, 8.04, 13.547], [9.718, 12.42, 11.482], [11.56, 13.707, 13.861], [10.262, 2.138, 11.331], [14.361, 0.817, 8.428], [4.839, 12.655, 5.829], [11.409, 11.971, 2.65], [4.308, 2.155, 7.053], [14.085, 5.115, 1.374], [11.227, 3.887, 8.364], [10.935, 3.704, 3.212], [1.507, 7.424, 10.363], [13.225, 5.891, 5.38], [7.021, 9.451, 6.515], [11.147, 9.691, 13.97], [1.795, 8.09, 2.701], [7.801, 7.939, 13.746], [4.885, 7.79, 11.749], [7.494, 3.01, 8.529], [3.372, 0.755, 3.951], [2.417, 10.623, 12.093], [5.966, 11.384, 12.222], [7.126, 12.746, 8.735], [6.819, 0.49, 12.303], [5.476, 6.057, 7.16], [5.455, 6.753, 3.635], [14.378, 2.256, 4.705], [12.901, 8.368, 2.548], [11.177, 9.556, 5.539], [10.247, 5.632, 0.172], [9.504, 6.125, 10.69], [10.612, 10.952, 8.295], [2.383, 11.544, 3.092], [2.134, 8.346, 6.412], [4.368, 9.962, 8.666], [2.483, 4.823, 5.123], [1.406, 3.328, 12.964]], "Te": [[14.35, 11.09, 9.268], [0.34, 14.236, 12.029], [7.307, 2.767, 4.866], [4.006, 13.114, 0.096], [12.71, 10.457, 11.473], [8.66, 8.744, 2.806], [0.262, 4.067, 8.64], [8.646, 12.79, 4.841], [4.076, 4.251, 10.508], [9.717, 1.621, 4.085], [5.582, 2.905, 2.685], [12.9, 7.749, 8.666], [6.753, 5.308, 1.977], [6.141, 12.865, 3.081], [9.155, 6.22, 6.472]]}}, "run_times": ["melt and quench on a learned NEP in LAMMPS, and an anneal on PET-MAD-S 1.6, 6 runs (100 atoms): 1,192 to 1,267 s each on 4 vCPUs (Intel Xeon).", "r²SCAN+rVV10 relaxation in VASP, 6 runs (100 atoms): 483 to 1,555 s each on 16 vCPUs (AMD EPYC, Intel Xeon).", "r²SCAN response to a field in VASP, 4 runs (100 atoms): 2,566 to 3,490 s each on 16 vCPUs (AMD EPYC, Intel Xeon).", "r²SCAN+rVV10 force constants in VASP, 4 runs (100 atoms): 576 to 711 s each on 16 vCPUs (AMD EPYC, Intel Xeon).", "r²SCAN+rVV10 elastic constants in VASP, 6 runs (100 atoms): 810 to 1,229 s each on 16 vCPUs (AMD EPYC, Intel Xeon).", "HSE06 levels in VASP, 4 runs (100 atoms): 172 to 331 s each on 16 vCPUs (AMD EPYC, Intel Xeon).", "r²SCAN optical spectrum in VASP, 4 runs (100 atoms): 353 to 1,129 s each on 16 vCPUs (AMD EPYC, Intel Xeon)."]}